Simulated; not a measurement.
{"formula": "Ti2PtAgAl2", "space_group": "P-6m2", "property": "orbital make-up of the electronic states", "method": {"name": "r²SCAN, with Löwdin's projections of the states", "program": "our DFT code", "known_error": "In our tests on 61 crystals, our DFT code and VASP agreed within 0.05 eV on a centre and 1 point on a share nine times in ten, but another choice of orbitals often changes a share by 10 to 60% of itself, and typically moves a centre by 0.1 eV, or by 0.3 for an early metal's d and 0.7 for a metal's p."}, "notes": ["Our DFT code projects the states on free atoms' orbitals, made orthogonal by Löwdin's method, and our own script averages over energy, so counts and shares are approximate.", "A shell's centre is the mean energy of the middle 80% of its filled states, over all its element's atoms, and its marks are the means around their 10% and 90% points. Its count includes its share of the bonds, so a formally empty shell has one too.", "Energies are from the Fermi level, and states are counted down to −12 eV, or −17 for Ti 3d and Al 3p. A shell may have gaps between its marks, so its centre is a mean and needn't be a level. Weight in a distant band can pull a mark far out, and the centre too.", "Densities of states are of both spins, and are converged to about 5%, except beside narrow peaks and in dips. Those at the Fermi level are averaged over about 0.1 eV, so beside a steep edge they take in its tail.", "The rest of the states lies in shells that aren't named, such as most elements' outer s, or in no orbital, as between the atoms. Most metals' empty p shells aren't projected on, so their neighbours' counts and shares take in part of that weight.", "These states are calculated without spin–orbit coupling, which would split Pt 5d.", "The remaining notes are on the crystal's structure and ground state.", "r²SCAN can give a metal moments that are too large, or that the real one lacks, and can choose the wrong order."], "caution": "The crystal's structure or ground state is in some doubt; see the notes after the results.", "values": {"filled_shells": {"Ti 3d": {"electrons_per_atom": 2.9, "centre_eV": -1.78, "lower_mark_eV": -5.3, "upper_mark_eV": -0.3}, "Pt 5d": {"electrons_per_atom": 8.9, "centre_eV": -4.2, "lower_mark_eV": -5.5, "upper_mark_eV": -2.4}, "Ag 4d": {"electrons_per_atom": 9.7, "centre_eV": -5.98, "lower_mark_eV": -6.7, "upper_mark_eV": -4.7}, "Al 3p": {"electrons_per_atom": 2.6, "centre_eV": -3.25, "lower_mark_eV": -6.7, "upper_mark_eV": -0.7}}, "states_at_the_fermi_level_per_eV_per_atom": 0.44, "mean_states_per_eV_per_atom_in_ranges_from_the_fermi_level": {"−1.5 to 0 eV": 0.64, "−0.3 to 0 eV": 0.52, "0 to 0.3 eV": 0.49, "0 to 1.5 eV": 0.87}, "shares_at_the_fermi_level_percent": {"Ti 3d": 64, "Al 3p": 18, "Pt 5d": 8, "Ag 4d": 3, "the rest": 8}, "states_at_the_fermi_level_per_eV_per_atom_of_its_element": {"Ti 3d": 0.85, "Pt 5d": 0.2, "Ag 4d": 0.074, "Al 3p": 0.23}}, "structure": {"cell": {"a": 4.411, "c": 5.68}, "sites": [["Ti", "2g", 0, 0, 0.2403], ["Pt", "1c", "1/3", "2/3", 0], ["Ag", "1f", "2/3", "1/3", 0.5], ["Al", "1d", "1/3", "2/3", 0.5], ["Al", "1e", "2/3", "1/3", 0]], "relaxed_in": "r²SCAN", "starting_structure": "a calculated one from the Open Quantum Materials Database"}, "ground_state": {"method": "r²SCAN", "program": "our DFT code", "energy_above_hull_meV_per_atom": 67, "magnetic_order": "ferromagnetic", "kind_of_order_is_decided_in_this_method": false}, "notes_on_the_results": {"notes": ["Within 1.5 eV of the Fermi level the density of states, per eV and atom and averaged over about 0.1 eV, is highest (1.20) at +0.90 eV. Within 1.5 eV of the Fermi level it is lowest (0.44) at −0.05 eV.", "The remaining notes are on the crystal's structure and ground state.", "The magnetic order is undecided, since the lowest states are too close to rank with confidence."]}, "run_times": {"this_property": ["Our DFT code, r²SCAN single point with density of states, 2 runs (6 atoms, 3,468-point k-mesh for the density of states, spin-polarised): 28 s (486 k-points) and 52 s (1,960 k-points) on 16 vCPUs (AMD EPYC)."]}}